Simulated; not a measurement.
{"formula": "ZrNbO4", "space_group": "C2/m", "property": "lattice thermal conductivity", "of": {"temperature_K": 300}, "method": {"name": "harmonic phonons by finite displacements in r²SCAN", "program": "Our DFT code for the forces and phonopy 4.13 for the interpolation, with our own scripts for the force constants and sums", "known_error": "In our tests of r²SCAN, 11 of 136 crystals with a measured structure had an imaginary mode, and in 7 crystals whose lowest mode was at 20i to 73i cm⁻¹, VASP's lay within 9 cm⁻¹ of it."}, "notes": ["Wavevectors q are in the reciprocal axes of the conventional cell."], "caution": "Some of these results are doubtful; see the notes after them.", "structure": {"cell": {"a": 13.451, "b": 3.884, "c": 6.87, "beta": 110.43}, "sites": [["Zr", "4i", 0.1924, 0, 0.2674], ["Nb", "4i", 0.0924, 0, 0.6643], ["O", "4i", 0.0561, 0, 0.334], ["O", "4i", 0.1416, 0, 0.9729], ["O", "4i", 0.2578, 0, 0.6501], ["O", "4i", 0.3732, 0, 0.3351]], "relaxed_in": "r²SCAN", "starting_structure": "a calculated one from the Open Quantum Materials Database"}, "values": {"conductivity_W_per_m_K": null}, "ground_state": {"method": "r²SCAN", "program": "our DFT code", "energy_above_hull_meV_per_atom": 110, "magnetic_order": "none"}, "notes_on_the_results": {"notes": ["No conductivity was calculated, since the Boltzmann equation needs every phonon to be real.", "There are imaginary modes at 4 of the 6 wavevectors that were calculated. The lowest calculated mode is 112i cm⁻¹ at q = (0, 0, 1/2). It has 60% of its kinetic energy on O and 38% on Nb, and moves the atoms mostly along b. O moves furthest. So the crystal would distort at 0 K, unless zero-point motion prevents it. Heat can make such a structure stable, which harmonic phonons can't show.", "The remaining notes are on the crystal's structure and ground state.", "Another structure of this formula, one from the Materials Project in space group C2/c, lies 30 meV per atom below the crystal.", "In r²SCAN, a gap as narrow as this crystal's is often half the real one, or less."]}, "run_times": {"this_property": ["Our DFT code, r²SCAN single point, 97 runs: from 14 s (12 atoms, 384 k-points) to 49 s (24 atoms, 192 k-points) on 16 vCPUs (AMD EPYC), summing to 52 min.", "Our DFT code, r²SCAN DFPT permittivity and Born charges with their ground state (12 atoms, 240 k-points, further k-points of its own for the field's response): 2.6 min on 4 vCPUs (Intel Xeon 6975P-C).", "phonopy, phonon spectrum and thermal properties from given force constants (12 atoms): 5 s on 4 vCPUs (AMD EPYC).", "phonopy, phonon density of states from given force constants (12 atoms): 3 s on 4 vCPUs (AMD EPYC).", "Together these used 14 vCPU-hours."]}}